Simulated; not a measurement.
{"formula": "ZrPtAuIn", "space_group": "F-43m", "property": "Mössbauer parameters", "of": {"nucleus": "197Au"}, "method": {"name": "r²SCAN", "program": "dft", "known_error": "In our tests on ten salts, and no alloy, its splittings missed the measured ones by 0.4 mm/s on average, and by as much where they were small."}, "notes": ["The parameters are for atoms at rest. They are calculated with harder PAW data than usual. Velocities are for the γ ray of 77.3 keV.", "The line was fitted to shifts from −1.47 to +2.45 mm/s, so one outside that range may be further off.", "The values leave out spin–orbit coupling."], "structure": {"cell": {"a": 6.688}, "sites": [["Zr", "4a", 0, 0, 0], ["Pt", "4c", 0.25, 0.25, 0.25], ["Au", "4d", 0.75, 0.75, 0.75], ["In", "4b", 0.5, 0.5, 0.5]], "relaxed_in": "r²SCAN", "starting_structure": "a calculated one from the Alexandria database"}, "values": {"sites": {"Au": {"isomer_shift_mm_per_s": null, "quadrupole_splitting_mm_per_s": 0}}}, "ground_state": {"method": "r²SCAN", "program": "dft", "energy_above_hull_meV_per_atom": 75, "magnetic_order": "none"}, "notes_on_the_results": {"notes": ["At Au the isomer shift comes out as +3.98 mm/s.", "By Löwdin's projections, Au's d orbitals hold 9.60 electrons. These counts move charge from anions to cations, so they compare only between sites with like neighbours, and to about 0.03 electron.", "The isomer shift is against a source in Pt, from the density at the nucleus by a straight line that is fitted to the measured shifts of 12 sites. It misses those by nearly a fifth of their range, so the shift isn't given as a value."]}, "run_times": {"this_property": ["r²SCAN single point with electric field gradients, 2 runs (4 atoms, 800 eV cutoff): 34 s (17×17×17 k-mesh) and 77 s (24×24×24 k-mesh) on 4 vCPUs (AMD EPYC).", "r²SCAN single point (4 atoms, 14×14×14 k-mesh): 13 s on 4 vCPUs (AMD EPYC).", "Together these used 8.3 vCPU-minutes."]}}